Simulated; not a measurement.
{"formula": "YSnTe", "space_group": "P4/nmm", "property": "orbital make-up of the electronic states", "method": {"name": "r²SCAN+rVV10, with Löwdin's projections of the states", "program": "our DFT code", "known_error": "In our tests on 61 crystals, our DFT code and VASP agreed within 0.05 eV on a centre and 1 point on a share nine times in ten, but another choice of orbitals often changes a share by 10 to 60% of itself, and typically moves a centre by 0.1 eV, or by 0.3 for an early metal's d and 0.7 for a metal's p."}, "notes": ["Our DFT code projects the states on free atoms' orbitals, made orthogonal by Löwdin's method, and our own script averages over energy, so counts and shares are approximate.", "A shell's centre is the mean energy of the middle 80% of its filled states, over all its element's atoms, and its marks are the means around their 10% and 90% points. Its count includes its share of the bonds, so a formally empty shell has one too.", "Energies are from the Fermi level, and states are counted down to −17 eV. A shell may have gaps between its marks, so its centre is a mean and needn't be a level. Weight in a distant band can pull a mark far out, and the centre too.", "Densities of states are of both spins, and are converged to about 5%, except beside narrow peaks and in dips. Those at the Fermi level are averaged over about 0.1 eV, so beside a steep edge they take in its tail.", "The rest of the states lies in shells that aren't named, such as most elements' outer s, or in no orbital, as between the atoms. Most metals' empty p shells aren't projected on, so their neighbours' counts and shares take in part of that weight.", "The d shell of Y is wide enough to take in part of the neighbours' states, so its weight in the filled states and at the Fermi level can be too high.", "These states are calculated without spin–orbit coupling, which would split Sn 5p and Te 5p."], "structure": {"origin_choice": 2, "cell": {"a": 4.193, "c": 9.513}, "sites": [["Y", "2c", 0.25, 0.25, 0.2792], ["Sn", "2a", 0.75, 0.25, 0], ["Te", "2c", 0.25, 0.25, 0.6222]], "relaxed_in": "r²SCAN+rVV10", "starting_structure": "a calculated one from the Alexandria database"}, "values": {"filled_shells": {"Y 4d": {"electrons_per_atom": 2.0, "centre_eV": null, "lower_mark_eV": null, "upper_mark_eV": -0.5}, "Sn 5s": {"electrons_per_atom": 1.4, "centre_eV": -7.08, "lower_mark_eV": -9.7, "upper_mark_eV": -2.8}, "Sn 5p": {"electrons_per_atom": 2.7, "centre_eV": null, "lower_mark_eV": null, "upper_mark_eV": -0.4}, "Te 5s": {"electrons_per_atom": 1.7, "centre_eV": -11.03, "lower_mark_eV": -11.7, "upper_mark_eV": -9.8}, "Te 5p": {"electrons_per_atom": 4.5, "centre_eV": -2.66, "lower_mark_eV": -4.3, "upper_mark_eV": -1.0}}, "states_at_the_fermi_level_per_eV_per_atom": 0.46, "mean_states_per_eV_per_atom_in_ranges_from_the_fermi_level": {"−1.5 to 0 eV": 0.56, "−0.3 to 0 eV": 0.47, "0 to 0.3 eV": 0.43, "0 to 1.5 eV": 0.23}, "shares_at_the_fermi_level_percent": {"Sn 5p": 40, "Y 4d": 36, "Te 5p": 18, "Sn 5s": 3, "the rest": 3}, "states_at_the_fermi_level_per_eV_per_atom_of_its_element": {"Y 4d": 0.5, "Sn 5s": 0.046, "Sn 5p": 0.55, "Te 5s": 0.005, "Te 5p": 0.24}}, "ground_state": {"method": "r²SCAN+rVV10", "program": "our DFT code", "energy_above_hull_meV_per_atom": 22, "magnetic_order": "none"}, "notes_on_the_results": {"notes": ["Part of Y 4d lies far down, among the s bands, which pull its lower mark down to −8.3 eV, and can pull its centre too, which comes out at −2.48 eV, so neither is given as a value.", "Part of Sn 5p lies far down, among the s bands, which pull its lower mark down to −7.3 eV, and can pull its centre too, which comes out at −2.51 eV, so neither is given as a value.", "Within 1.5 eV of the Fermi level the density of states, per eV and atom and averaged over about 0.1 eV, is highest (0.85) at −0.75 eV. It stays above half of that from −1.08 to +0.28 eV. Within 1.5 eV of the Fermi level it is lowest (0.10) at the upper end of that range."]}, "run_times": {"this_property": ["Our DFT code, r²SCAN+rVV10 single point with density of states (6 atoms, 324 k-points, 1,792-point k-mesh for the density of states): 15 s on 16 vCPUs (AMD EPYC)."]}}